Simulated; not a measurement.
{"formula": "CdF2", "space_group": "Fm-3m", "property": "the elastic constants, and the bulk, shear and Young's moduli, in a hybrid", "method": {"name": "small strains in a hybrid, starting from the crystal as relaxed in B3LYP", "program": "dft", "run_in": "B3LYP", "as_run": ["The DFT code strained the relaxed crystal in B3LYP. Its stresses are corrected for a coarse k-mesh by runs of r²SCAN."], "in_general": "The crystal is strained slightly along each independent direction, in the hybrid that relaxed it and its own magnetic order. Each cell's atoms are relaxed on a coarse k-mesh, and r²SCAN's change of stress on a fine one corrects for that, except in a magnetic or correlated insulator, or where a strain nearly closes r²SCAN's gap. The moduli are Hill's means at 0 K. The DFT code relaxes the crystal and each strained cell's atoms, and gives the stresses. Our own scripts combine them and fit the constants."}, "notes": ["The DFT code strained the relaxed crystal in B3LYP. Its stresses are corrected for a coarse k-mesh by runs of r²SCAN."], "values": {"bulk_modulus_in_GPa": 100, "shear_modulus_in_GPa": 30, "Young's_modulus_in_GPa": 81}, "structure": {"cell": {"a": 5.46}, "sites": [["Cd", "4a", 0, 0, 0], ["F", "8c", 0.25, 0.25, 0.25]], "relaxed_in": "B3LYP", "starting_structure": "a measured one from the Crystallography Open Database"}, "notes_on_the_results": {"notes": ["Elastic constants in GPa (atoms relaxed under strains of about 1%): C₁₁ = 176, C₁₂ = 62.4, C₄₄ = 18.7.", "A polycrystal, by Hill's mean: bulk modulus 100 GPa, shear modulus 29.7 GPa, Young's modulus 81.2 GPa, Poisson's ratio 0.37.", "Held at the hybrid's lattice and not its own, and with its atoms relaxed, r²SCAN gives a bulk modulus of 93.0 GPa and a shear modulus of 29.8 GPa."]}, "run_times": {"this_calculation": ["r²SCAN relaxation in a fixed cell for the elastic constants, 3 runs (3 atoms, 432 k-points): from 1 s (1 step) to 5 s (3 steps) on 4 vCPUs (AMD EPYC), summing to 10 s.", "B3LYP relaxation in a fixed cell for the elastic constants, 2 runs (3 atoms, 4×4×4 k-mesh, 1 step): 3 to 4 s each on 16 vCPUs.", "r²SCAN single point for the elastic constants, 4 runs (3 atoms): from 1 s (4×4×4 k-mesh) to 1 s (432 k-points) on 4 vCPUs (AMD EPYC), summing to 4 s.", "Together these used 2.8 vCPU-minutes."]}}